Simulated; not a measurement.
{"formula": "Mg16InAl12", "space_group": "I-43m", "property": "plasma frequency and Fermi velocity", "method": {"name": "r²SCAN", "program": "The DFT code and BoltzTraP2 26.3.1", "known_error": "In our tests on 28 metals, its plasma frequencies missed the measured ones by 13% in the median and were mostly too high, most of all in the magnets Fe and FeSn, at 1.7 and 2.6 times the measured."}, "notes": ["BoltzTraP2 interpolated the bands from 680 irreducible k-points. The sums over the Fermi surface are at 300 K, without spin–orbit coupling. The plasma frequency is Drude's, unscreened. All electrons are taken to have one mean free path λ, which isn't calculated. Correlations that make electrons heavier are left out."], "values": {"plasma_frequency_eV": 4.34, "rms_fermi_velocity_1e5_m_per_s": 6.98, "resistivity_times_mean_free_path_1e-16_ohm_m2": 20.2}, "structure": {"cell": {"a": 10.493}, "sites": [["Mg", "8c", 0.171, 0.171, 0.171], ["Mg", "24g", 0.1432, 0.1432, 0.4576], ["In", "2a", 0, 0, 0], ["Al", "24g", 0.0915, 0.0915, 0.7223]], "relaxed_in": "r²SCAN", "starting_structure": "a calculated one from the Materials Project"}, "ground_state": {"method": "r²SCAN", "program": "dft", "energy_above_hull_meV_per_atom": 29, "magnetic_order": "none"}, "notes_on_the_results": {"notes": ["On their own k-mesh, these sums have 0.29 states per eV and atom at the Fermi level.", "The remaining notes are on the crystal's structure and ground state.", "Another structure of this formula, one from the Materials Project in space group Cm, lies 16 meV per atom below the crystal."]}, "run_times": {"this_property": ["r²SCAN single point with band energies, 9 runs (29 atoms, 5×5×5 k-mesh): from 16 s (bands at 10 k-points) to 4.4 min (bands at 680 k-points) on 16 vCPUs (Intel Xeon), summing to 16 min.", "BoltzTraP2, band interpolation and Boltzmann transport, 5 runs (29 atoms, 12 bands): from 5 s (10 irreducible k-points) to 14 s (680 irreducible k-points) on 4 vCPUs (Intel Xeon), summing to 41 s.", "Together these used 4.2 vCPU-hours."]}}